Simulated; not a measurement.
{"step": "a step that breaks N11–H277 and forms N11–H276, which the search gave in place of N• + H₂ → N–H + H", "site": "a dangling bond on N, backed by three Ga", "place": "1.1 Å into the GaN from interface 2, the N face, (000-1), of GaN under Al₂SiO₅", "stack": "Al₂SiO₅ on GaN(0001)", "model": "The clean cell has 275 atoms and is 11.5 × 11.5 Å in the plane. It repeats 13 Å of GaN and 11 Å of amorphous Al₂SiO₅, with no vacuum. The cell is a periodic stack of 13 Å of GaN(0001), at its own r²SCAN lattice in the plane, and 11 Å of amorphous Al₂SiO₅, of about 2.8 g/cm³. The channel's two faces have 14 Ga–O, 7 N–Al, 5 N–Si, 3 N–H and 1 Ga–H bonds. The film has just enough oxygen to close every shell. The learned potentials NEP89 and PET-MAD melted the film and cooled it over about 110 ps, with restraints that kept the faces' chosen bonds, the layers and a small dipole, and kept it from crystallising. It was chosen from several such quenches for a clean gap and a weak field in the channel, in r²SCAN. r²SCAN made and undid 12 defects in it, to let it settle, and relaxed its atoms and its period. A real interface has many local structures, and this is only one model.", "method": "Plane-wave PAW DFT in our DFT code, with waves that fade out about a cutoff of 510 eV and end at 561, the one k-point (¼, ¼, ¼) and 0.01 eV of Gaussian smearing. A model of springs sketched routes for this step, with its possible partners and the sides from which they meet. PET-MAD and another learned potential followed those, and proposed 2 routes. The meta-GGA r²SCAN took a single point at each one's top, and relaxed the ends of each, with all atoms free in a fixed lattice. It ran a climbing-image nudged elastic band of five inner images on 2 of them, and the one with about the lowest top is given, with a preference for the named bonds and for low ends. The screened hybrid HSE06 then relaxed that route's ends and band again. The values in the double range-separated hybrid HISS and the long-range corrected hybrid LC-ωPBE are single points on HSE06's structures. The values in r²SCAN+rVV10 and the GGA RPBE are single points on r²SCAN's structures. The periodic images of each stage's fitted dipole are removed by this study's own model of layered dielectrics. Every functional's start, top and end were solved with a search for lower electronic states. This is one step at one site of one model, and another mechanism can be lower. The energies have no vibrations, tunnelling or temperature.", "known_errors": "Against 10 measured activation energies of H₂'s reaction with dangling bonds and of the H's loss, with zero-point terms, HSE06 was 0.35 eV off on average (16% of their size). That missed our marks, but beat predicting no change between like cases. The others' mean misses were: HISS 0.36 eV (17%), r²SCAN 0.39 eV (18%). At the Si and Ge of a channel, its barriers counted from H₂ in the gas were on average 0.33 eV too low (21%), and its energies to free an H atom 0.48 eV too high (18%). Some of the measured barriers count from H₂ dissolved in the oxide, which could move that first error by 0.1 eV (6%) either way. Those are all in Si, SiGe, SiC or SiO₂, and no other material's, passivant's or step's energy was checked. In 162 cases drawn at random, a wider search from another seed found a top over 0.1 eV lower in r²SCAN for 11, by up to 1.05 eV (65% of its barrier). In 124 cases, VASP's r²SCAN barrier on the same structures differed by 0.01 eV on average (0.9%). A site alone was relaxed once from the clean stack's structure, with no search for lower forms. ", "notes": ["The path was begun for the named step, so a more direct one between these ends can be much lower.", "In HSE06 and r²SCAN the step between the relaxed ends differs from its name, as H276–H277 is parted at both ends."], "conventions": "The reaction energy is the end's less the start's. Each is this route's own local minimum, with the reactants or the products side by side, and their lowest form can lie well under it. Atoms keep their numbers in the clean stack, but for added ones and the site's own H, which follow those, and z runs across the layers. Each near atom is given in one periodic image, so a bond may cross the cell's edge. An IAO charge is an atom's charge in our DFT code's intrinsic atomic orbitals.", "bonds_in_HSE06": {"broken": ["N11–H277"], "formed": ["N11–H276"]}, "reverse_barrier_eV": {"HSE06": 0.7, "HISS": 0.69, "LC-ωPBE": 0.8, "r²SCAN": 0.62, "r²SCAN+rVV10": 0.64, "RPBE": 0.6}, "reaction_energy_between_the_separated_parts_eV": {"HSE06": -0.33, "HISS": -0.36, "LC-ωPBE": -0.42, "r²SCAN": -0.13, "r²SCAN+rVV10": -0.17, "RPBE": 0.02}, "agreement_of_the_functionals": {"spread_of_the_barrier": "0.20 eV, or 29% of HSE06's barrier", "all_give_the_reaction_energy_one_sign": true}, "paths": {"HSE06": {"distance_along_it_angstrom": [0.0, 0.63, 1.35, 1.82, 2.39, 2.87, 3.39], "uncorrected_energy_eV": [0.0, 0.13, 0.7, 0.68, 0.6, 0.06, 0.0], "lengths_angstrom": {"N11–H276": [2.64, 2.28, 2.29, 2.04, 1.47, 1.04, 1.02], "N11–H277": [1.02, 1.06, 1.85, 2.23, 2.23, 2.4, 2.65], "H276–H277": [1.71, 1.23, 0.76, 0.75, 0.83, 1.41, 1.72]}}, "r²SCAN": {"distance_along_it_angstrom": [0.0, 0.46, 0.93, 1.37, 2.03, 2.68, 3.31], "uncorrected_energy_eV": [0.0, 0.05, 0.54, 0.62, 0.58, 0.12, 0.0], "lengths_angstrom": {"N11–H276": [2.6, 2.39, 2.29, 2.3, 1.83, 1.08, 1.03], "N11–H277": [1.03, 1.04, 1.5, 1.9, 2.35, 2.24, 2.6], "H276–H277": [1.67, 1.36, 0.81, 0.75, 0.76, 1.19, 1.67]}}}, "hydrogen's_vibrations_in_r²SCAN": {"moving_atoms_with_all_others_held": ["H276", "H277"], "harmonic_modes_per_cm": {"start": [427, 486, 642, 955, 986, 3194], "top": ["375i", 466, 571, 672, 685, 4088], "end": [428, 487, 645, 955, 987, 3196], "H₂ in the gas": [4437]}, "zero_point_energy_to_add_eV": {"barrier": {"H": -0.013, "D": -0.009}, "reverse_barrier": {"H": -0.013, "D": -0.009}, "reaction_energy": {"H": 0.0, "D": 0.0}}}, "electrons_in_HSE06": {"gap of GaN, eV": 3.21, "start": {"iao_charges": {"H276": 0.04, "H277": 0.3, "N11": -0.81}, "hirshfeld_spins": {"H276": 0.53}, "localised orbitals over the valence edge of GaN": [{"eV": 0.37, "spin": "up", "filling": 1.0, "largest_shares": {"H276": 0.47, "O264": 0.11, "O224": 0.11}}, {"eV": 4.43, "spin": "down", "filling": 0.0, "largest_shares": {"H276": 0.3}}]}, "top": {"iao_charges": {"H276": 0.07, "H277": 0.01, "N11": -0.61}, "hirshfeld_spins": {"N11": 0.68}, "localised orbitals over the valence edge of GaN": [{"eV": 2.63, "spin": "down", "filling": 0.0, "largest_shares": {"N11": 0.58}}]}, "end": {"iao_charges": {"H276": 0.3, "H277": 0.04, "N11": -0.81}, "hirshfeld_spins": {"H277": 0.53}, "localised orbitals over the valence edge of GaN": [{"eV": 0.38, "spin": "up", "filling": 1.0, "largest_shares": {"H277": 0.47, "O224": 0.11, "O264": 0.11}}, {"eV": 4.44, "spin": "down", "filling": 0.0, "largest_shares": {"H277": 0.3}}]}}, "ends_in_HSE06": {"start": [{"atom": "H276", "bonds_angstrom": {}}, {"atom": "H277", "bonds_angstrom": {"N11": 1.022}}, {"atom": "N11", "bonds_angstrom": {"H277": 1.022, "Ga29": 1.933, "Ga25": 1.942, "Ga26": 1.956}, "bond_angles_degrees": [102.8, 104.9, 107.0, 111.5, 114.1, 115.1]}], "end": [{"atom": "H276", "bonds_angstrom": {"N11": 1.022}}, {"atom": "H277", "bonds_angstrom": {}}, {"atom": "N11", "bonds_angstrom": {"H276": 1.022, "Ga29": 1.933, "Ga25": 1.942, "Ga26": 1.957}, "bond_angles_degrees": [103.0, 104.8, 107.0, 111.5, 114.1, 115.1]}]}, "near_atoms_in_HSE06_angstrom": {"start": {"H277": [-0.14, -0.46, 0.54], "H276": [-0.62, 0.36, -0.88], "N11": [-0.1, -0.5, 1.57], "O224": [0.76, 1.93, -0.81], "O207": [1.46, -1.66, -0.81], "O264": [-2.13, -1.05, -0.57], "Ga26": [-1.48, 0.78, 2.1], "Ga29": [1.7, -0.04, 2.09], "Al181": [-0.76, 2.65, -0.38], "O227": [0.18, -0.17, -2.85], "Si169": [1.1, -1.4, -2.45], "N12": [-0.93, 2.55, 1.51], "Ga25": [-0.61, -2.32, 2.01], "Al177": [-3.03, 0.42, -0.57], "O242": [-2.36, 2.06, -0.72], "Al243": [-0.24, 1.26, -3.89], "O190": [-3.29, 0.12, -2.54], "N44": [1.65, 0.0, 4.04], "N41": [-1.45, 0.77, 4.06], "N40": [-0.58, -2.31, 3.98], "Ga56": [-0.13, -0.52, 4.65]}, "top, those over 0.1 Å from the start": {"H277": [0.0, 0.0, 0.0], "H276": [-0.54, -0.27, -0.46], "N11": [-0.1, -0.5, 1.77]}, "end, those over 0.1 Å from the start": {"H277": [-0.62, 0.36, -0.88], "H276": [-0.14, -0.46, 0.54]}}, "other_routes_in_r²SCAN": ["Its top lies 0.48 eV over the given one's, and in it H276–H277 doesn't change as named."], "run_times": ["r²SCAN relaxation in our DFT code (275 atoms): 123 s on 16 vCPUs (AMD EPYC).", "r²SCAN single point with a search for lower states in our DFT code, 2 runs (274 to 275 atoms): 134 to 316 s each on 16 vCPUs (AMD EPYC, Intel Xeon).", "sketches of the reaction's routes from a model of springs: 3 s on 2 vCPUs (AMD EPYC).", "searches for saddles and their ends with a learned potential, and not DFT (276 atoms): 23 s on one shared H100.", "r²SCAN single point in our DFT code, 2 runs (276 atoms): 113 to 231 s each on 16 vCPUs (AMD EPYC, Intel Xeon).", "r²SCAN relaxation of a reaction's end in our DFT code, 4 runs (276 atoms): 143 to 560 s each on 16 vCPUs (AMD EPYC, Intel Xeon).", "search of the reaction's routes with the learned potential PET-MAD (276 atoms): 955 s on 16 vCPUs (AMD EPYC).", "r²SCAN elastic band in our DFT code, 2 runs (276 atoms): 2,671 to 4,374 s each on 32 vCPUs (Intel Xeon).", "r²SCAN single point with a search for lower states in our DFT code, 3 runs (276 atoms): 15 to 18 s each on one H100.", "r²SCAN relaxation of a reaction's end in our DFT code (274 atoms): 15 s on one H100.", "HSE06 relaxation in our DFT code (275 atoms): 426 s on 16 vCPUs (AMD EPYC).", "HSE06 single point with a search for lower states in our DFT code (275 atoms): 43 s on one H200.", "HSE06 relaxation of a reaction's end in our DFT code (276 atoms): 23 s on one H100.", "HSE06 relaxation of a reaction's end in our DFT code, 2 runs (274 to 276 atoms): 810 to 1,024 s each on 32 vCPUs (AMD EPYC 9755, Intel Xeon).", "HSE06 elastic band in our DFT code (276 atoms): 19,916 s on 32 vCPUs (Intel Xeon).", "HSE06 single point with a search for lower states in our DFT code, 4 runs (274 to 276 atoms): 669 to 2,768 s each on 32 vCPUs (AMD EPYC, AMD EPYC 9755, Intel Xeon).", "HISS single point with a search for lower states in our DFT code, 4 runs (274 to 276 atoms): 1,397 to 2,027 s each on 32 vCPUs (AMD EPYC 9755, Intel Xeon).", "HISS single point with a search for lower states in our DFT code (275 atoms): 75 s on one H100.", "RPBE single point with a search for lower states in our DFT code, 2 runs (276 atoms): 14 s each on one H100.", "RPBE single point with a search for lower states in our DFT code, 3 runs (274 to 276 atoms): 118 to 379 s each on 16 vCPUs (AMD EPYC, Intel Xeon, Intel Xeon 6975P-C).", "r²SCAN+rVV10 single point with a search for lower states in our DFT code, 2 runs (276 atoms): 15 to 18 s each on one H100.", "r²SCAN+rVV10 single point with a search for lower states in our DFT code, 3 runs (274 to 276 atoms): 276 to 379 s each on 16 vCPUs (Intel Xeon, Intel Xeon 6975P-C).", "LC-ωPBE single point with a search for lower states in our DFT code, 4 runs (274 to 276 atoms): 2,202 to 5,682 s each on 32 vCPUs (AMD EPYC 9755, Intel Xeon).", "LC-ωPBE single point with a search for lower states in our DFT code (275 atoms): 74 s on one H100.", "r²SCAN displacements of hydrogen in our DFT code, 3 runs (276 atoms): 1,294 to 3,247 s each on 16 vCPUs (AMD EPYC 9755, Intel Xeon 6975P-C, Intel Xeon Platinum 8259CL)."]}